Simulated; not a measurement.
{"formula": "Ca2Zn12Ga5", "space_group": "R-3m", "property": "relaxed structure and formation energy", "method": {"name": "r²SCAN", "program": "dft", "known_error": "On alloys and other crystals with few anions or none in our tests, it missed measured formation enthalpies by 0.05 eV per atom and volumes by 1.5% on average. Its competing phases and elements may have used any of our builds. Put on one zero, their energies agreed within 0.13 meV per atom in nine of ten, but about one magnetic run in fifty ended in another state."}, "notes": ["A learned potential took the relaxation's first steps, and DFT finished it. No distortion of lower symmetry was looked for, except any that an order of spins or orbitals brings, so the crystal may be unstable against one.", "The hull is built from a list of measured and predicted phases of these elements, in the same method. Most of those were relaxed by a learned potential and then loosely by DFT, which in a few left the potential's cell as it was.", "The states at the Fermi level are averaged over about 0.1 eV.", "A label such as Zn1 counts that element's sites, in the structure's order.", "The formation energy is relative to fcc Ca, hcp Zn and α-Ga.", "Our list of phases has no other structure of this formula, so none was compared."], "values": {"formation_energy_eV_per_atom": -0.168, "energy_above_hull_meV_per_atom": 85, "cohesive_energy_eV_per_atom": 2.06, "band_gap_eV": 0.0, "states_at_fermi_level_per_eV_per_atom": 0.2, "unenhanced_sommerfeld_coefficient_mJ_per_K2_per_mol_of_atoms": 0.47, "density_g_per_cm3": 6.42, "volume_Å3_per_atom": 16.53, "magnetic_order": "none", "dimensions_of_bonding": 3, "is_polar": false, "nearest_neighbours_Å": {"Ga–Ga": 2.5, "Zn–Zn": 2.56, "Zn–Ga": 2.59, "Ca–Ga": 3.05}, "neighbours": {"Ca": "4 Ga (1 at 3.05 and 3 at 3.42 Å) and 15 Zn at 3.15 to 3.45 Å", "Zn1": "4 Ga (2 at 2.59 and 2 at 3.17 Å), 6 Zn (2 at 2.66, 2 at 2.67 and 2 at 2.91 Å) and 2 Ca at 3.15 Å", "Zn2": "6 Zn (2 at 2.56, 2 at 2.66 and 2 at 2.67 Å), 3 Ga (2 at 2.71 and 1 at 2.92 Å) and 3 Ca (1 at 3.27, 1 at 3.38 and 1 at 3.45 Å) [icosahedron]", "Ga1": "4 Ga (1 at 2.50 and 3 at 2.80 Å), 9 Zn (3 at 2.92 and 6 at 3.17 Å) and 1 Ca at 3.05 Å", "Ga2": "8 Zn (4 at 2.59 and 4 at 2.71 Å), 2 Ga at 2.80 Å and 2 Ca at 3.42 Å [icosahedron]"}, "lowest_mixture_of_other_formulas": [{"formula": "Ca4Zn51", "space_group": "R-3", "share_of_atoms": 0.616, "formation_energy_eV_per_atom": -0.196, "structure_is_from": "the Materials Project"}, {"formula": "CaZnGa3", "space_group": "I-4m2", "share_of_atoms": 0.302, "formation_energy_eV_per_atom": -0.438, "structure_is_from": "Alexandria"}, {"formula": "Ga", "share_of_atoms": 0.082}], "energy_above_that_mixture_meV_per_atom": 85}, "structure": {"cell": {"a": 9.197, "c": 12.86}, "sites": [["Ca", "6c", 0, 0, 0.3348], ["Zn", "18f", 0.3166, 0, 0], ["Zn", "18h", 0.1606, 0.8394, 0.4931], ["Ga", "6c", 0, 0, 0.0974], ["Ga", "9d", 0.5, 0, 0.5]], "relaxed_in": "r²SCAN", "before_relaxation": {"source": "a calculated one from the Alexandria database", "space_group": "R-3m", "cell": {"a": 9.353, "c": 13.03}, "sites": [["Ca", "6c", 0, 0, 0.3352], ["Zn", "18f", 0.3159, 0, 0], ["Zn", "18h", 0.1595, 0.8405, 0.4918], ["Ga", "6c", 0, 0, 0.099], ["Ga", "9d", 0.5, 0, 0.5]]}}, "notes_on_the_results": {"notes": ["No lower state came from starting with parallel spins."]}, "run_times": {"relaxation_and_ground_state": ["The learned potential PET-MAD, first guess at the structure, which DFT may not use (19 atoms): 18 s on 4 vCPUs (AMD EPYC).", "r²SCAN single point, 2 runs (19 atoms): 24 s (32 k-points, spin-polarised) and 25 s (108 k-points, light settings) on 4 vCPUs (Intel Xeon).", "r²SCAN single point, 3 runs (19 atoms): from 13 s (108 k-points, spin-polarised, light settings) to 22 s (400 k-points) on 16 vCPUs (Intel Xeon), summing to 48 s.", "r²SCAN relaxation, 2 runs (19 atoms): 13 s (112 k-points, 5 steps) and 19 s (400 k-points, 4 steps) on 16 vCPUs (Intel Xeon).", "r²SCAN single point with band energies (19 atoms, 175 k-points, bands at 100 k-points): 46 s on 16 vCPUs (Intel Xeon).", "Together these used 38 vCPU-minutes."]}}